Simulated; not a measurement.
{"formula": "AuSe3", "space_group": "Pnma", "property": "Bader charges", "method": {"name": "r²SCAN+rVV10, with Bader's analysis of the density", "program": "our DFT code", "known_error": "In our tests on over 100 crystals, our DFT code's and VASP's mean charges of an element differed by 0.01 e in the median, and by about 0.3 e at most, in perchlorates, where our DFT code's match a calculation with all the electrons."}, "notes": ["A Bader charge is not an oxidation state: in a salt it's usually smaller, and in an alloy it also counts how the atoms share the space.", "Our own script averages the atoms' charges, and gives any maximum of the density on a bond between two like atoms of a non-metal or metalloid to those atoms.", "Electrons between the atoms, as in an electride, count as an atom's unless the density has a maximum there.", "The values leave out spin–orbit coupling."], "values": {"mean_charges_e": {"Au": 0.14, "Se": -0.05}, "mean_basin_volumes_Å3": {"Au": 25.0, "Se": 27.6}}, "structure": {"cell": {"a": 7.456, "b": 7.073, "c": 8.184}, "sites": [["Au", "4c", 0.0806, 0.25, 0.2602], ["Se", "4c", 0.1576, 0.25, 0.8582], ["Se", "8d", 0.171, 0.519, 0.6808]], "relaxed_in": "r²SCAN+rVV10", "starting_structure": "a calculated one from the Alexandria database"}, "ground_state": {"method": "r²SCAN+rVV10", "program": "our DFT code", "energy_above_hull_meV_per_atom": 127, "magnetic_order": "none"}, "run_times": {"this_property": ["Our DFT code, r²SCAN+rVV10 single point with Bader charges (16 atoms, 200 k-points): 35 s on 16 vCPUs (Intel Xeon)."]}}